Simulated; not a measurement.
{"title": "Selective deposition: HfCl₄ [hafnium tetrachloride] on a layer of the inhibitor PhSH [benzenethiol] on amorphous Si₃N₄ with 4.3 NH₂ and 4.3 NH per nm²", "layer": {"each_molecule_binds_by": "PhSH + NH₂* → C₆H₅S* + NH₃", "molecules_in_the_full_cell": 4, "molecules_per_nm2": 3.4, "note": "The layer is taken as given here, whether or not it would form and last at a process's temperature."}, "notation": "A star marks what is bound to the surface, and an inhibitor's group is written as its formula in square brackets.", "series": [{"series": "Selective deposition: HfCl₄ [hafnium tetrachloride] on a layer of PhSH [benzenethiol] on each surface", "what_changes": "the surface"}, {"series": "Selective deposition: each precursor on a layer of PhSH [benzenethiol] on amorphous Si₃N₄ with 4.3 NH₂ and 4.3 NH per nm²", "what_changes": "the precursor"}, {"series": "Selective deposition: HfCl₄ [hafnium tetrachloride] on a layer of each inhibitor on amorphous Si₃N₄ with 4.3 NH₂ and 4.3 NH per nm²", "what_changes": "the inhibitor"}], "method": {"slab": "The slab was cut from a glass that learned NEP potentials quenched from the melt, and that r²SCAN+rVV10 relaxed to zero stress. Its lower part is held, and the cut bonds there are capped with H. The learned PET-MAD-S 1.6 annealed both the glass and the slab's top, and r²SCAN+rVV10 then chose among several forms. Learned potentials proposed the layer's packing. For this record DFT relaxed all but the 39 held atoms of the slab's 141 (Si₃₁C₂₄H₄₀N₄₂S₄), in a periodic cell of 10.73 by 10.87 Å at 87° (1.16 nm²) that is 30 Å high. Those atoms and that height are the full layer's.", "dft": "Plane-wave PAW DFT, with a cutoff of 510 eV (around which the plane waves fade out), the Γ point alone, Gaussian smearing of 0.01 eV and a dipole correction. Each gas is one molecule in a box, at the same cutoff. Structures were converged on r²SCAN+rVV10's own forces, to 0.05 eV/Å, or at worst 0.1, unless a doubt says otherwise, by our optimiser, in which a learned potential only chooses the next point. Each energy is then a single point with a search for lower electronic states, magnetic ones included. The values in HSE06-D3(BJ), optB88-vdW, rev-vdW-DF2 and ωB97M-V are such single points on r²SCAN+rVV10's structures, and not those methods' own minima or saddles.", "search": "The structures were proposed by the potential PET-MAD (PET-MAD-S 1.6, learned from r²SCAN without spin), with D3(BJ) added. For binding, the whole precursor was dropped on the layer from up to 32 starts, and the lowest were briefly annealed with the layer. A reaction's own start counts as bound too, unless the potential's way in to it has a hump that would hinder it. A lower start behind such a hump is noted, or listed as a reaction if it binds by over 1.8 eV. Each search's energies count from the lowest, in DFT, of a few forms of the layer alone, among them any lower one that it had itself made. These reactions were searched, unless a note says otherwise: the sort that is fastest on the clean face and up to two others, at the roomiest places that the layer leaves, and the likeliest of a few sorts of attack on the inhibitor. For each, the precursor was lowered into the layer from up to 32 starts, held with its bonds half made, and annealed. The lowest structures were climbed to saddles, or scanned along those bonds. Where the top was low, the precursor was also drawn back out by stages, to look for a higher point on its way in. DFT then converged the best path's top and its products, but didn't follow the path between them. A saddle has a negative curvature in DFT along the reacting bonds, and may have soft unstable motions besides. Where none was reached, the top is a structure that springs held, without the springs' energy, which can lie above or below the true saddle. Where the way in has a top too, the values are for the one whose free energy at 500 K is estimated to be higher, and each rate takes whichever is higher by its own method and temperature. A second learned potential also annealed some of the best structures, and its structure is used where DFT found that clearly lower. A lower pose or path, or another reaction altogether, may exist.", "states": "All of these are r²SCAN+rVV10's, unless a key names another method. An atom's number is its place in the cell, and a bonded neighbour is any atom within about 1.3 times the sum of the covalent radii, which at a saddle can be a mere contact. Energies count from the surface before the step, with any arriving gas far away. A slab's gap and edges are those of the whole thin slab at its k-points, surface states and underside included, so they aren't the material's own. The dipole is the whole cell's, and is positive where its positive end is on top. The room above a site is the mean distance to the inhibitors' nearest heavy atom from points 1.5, 3 and 4.5 Å above it, each counted up to 6 Å. Positions are those of the precursor and the atoms that hold it, with the vacuum along +z.", "rates": "Rates are by transition-state theory, from each named method's energies on r²SCAN+rVV10's structures, with a value for each temperature. The spread is the range of the methods' logarithms. rev-vdW-DF2 and optB88-vdW are close kin, so their agreement shows little. Gases are ideal, with their translation, rigid rotation, symmetry number and spin. Calculated vibrations are r²SCAN+rVV10's harmonic ones, of the whole molecule and of the surface's light atoms that it engages. A small imaginary one counts as real, and any under 50 cm⁻¹ is raised to that. Vibrations from the clean face are r²SCAN+rVV10's harmonic ones for the same sort of state without the inhibitor, so they leave out any entropy that crowding takes. Estimated vibrations come from a rule of ours, which turns a gas's rigid motions into soft vibrations and is fitted to calculated ones, so their prefactors are only typical ones. On 919 calculated states, most of them outside that fit, it misses the free energy's thermal part by 12% on average (about 13-fold in a rate at 280 °C), and by far more with bulky ligands, so it's shifted to match a like calculated state where there is one. Every site is taken to cover 0.2 nm², to match the calculated one, to ignore its neighbours and to trap each molecule that strikes it while it's empty. Desorption follows from that by detailed balance. “At once” marks a constant over kT/h, about 10¹³ s⁻¹, where this theory fails and no spread is given. A reaction's rate is how fast an unreacted site is converted for good, if that were its only reaction. A product can fall back until its by-product leaves, or until a further step uses it up, which is assumed to take a second. Only the time that a site spends unreacted is counted, so a rate can exceed that step's. The rate includes the wait for a molecule, so it can't exceed the collisions, and methods that all reach that limit may still differ on the barrier. Tunnelling, other conformers and a weakly bound molecule's free gliding are left out, so the spread isn't the whole error. These are single steps on an ideal face, and not rates of growth."}, "known_errors": ["This method's transition states missed our check against measurements: r²SCAN+rVV10 put 18 of 19, mostly of small molecules on silicon and metals, lower against the gas than experiments do, and was off by 0.38 eV on average (76% of their mean size, or 3.7 decades in a rate at 250 °C), and rev-vdW-DF2 by 0.30 eV (59%). A second check judged r²SCAN+rVV10's mean errors by pass marks that we fixed beforehand. Its measurements are mostly of small molecules, and its desorptions mostly of weakly bound ones, near 200 K. The 55 free-energy barriers to desorption from metals were 22% off, mostly too high, which passes, but is no better than guessing one value for all (rev-vdW-DF2 was 30% off, mostly too low, and misses). Without Au and Ag r²SCAN+rVV10's error is 32%, which would miss. The 31 on bare oxides and graphite were 18% off, which passes (rev-vdW-DF2 was 29% off, and misses). The 20 prefactors of desorption were 1.5 decades off, mostly too high, which only just passes, but is no better than guessing one value for all. The 16 free-energy barriers to a first reaction on metals were 26% off, mostly too low, which misses (rev-vdW-DF2 was 26% off, mostly too low, and misses). The 14 free-energy barriers to a layer's decomposition on metals were 51% off, mostly too high, which misses, and is no better than guessing one value for all (rev-vdW-DF2 was 50% off, and misses). The worst was four times too high, in a perfect layer that left its fragments no free site, and 3 more layers gave no value. The 10 chances that a precursor reacts at a collision were 4.2 decades off, too high in 8, which misses, and is no better than guessing one value for all (rev-vdW-DF2 was 4.0 decades off, too high in 8, and misses). About half of those references are our estimates from the dose that saturates a face, whereas the calculation is for its best site. The 12 chances that H₂ or CH₄ reacts at a collision with a metal were 1.6 decades off, too high in 12, which passes (rev-vdW-DF2 was 1.0 decades off, too high in 10, and passes). The 43 full layers' densities were 27% off, which misses. On metals the outcome was right for 42 of 43 molecules that react on heating, and 18 of 27 that leave whole, which misses. Another 5 of its slowest cases hadn't ended. No rate was checked for a precursor of Mo, Ru or Hf, on a native oxide, or for any precursor on a layer.", "The layer is one packing in a small periodic cell, on an ideal slab, and a missing molecule repeats in every cell. A real layer has a range of gaps, and boundaries and dirt, and can spread aside to make room. A co-reactant can also change it, as by hydrolysing a silane's remaining ligands. So these numbers don't say whether a real film grows. No barrier in a layer has been checked against a measurement.", "Forty cases on layers were searched again, from another seed and with twice the effort. In r²SCAN+rVV10, 76 bound states moved by 0.06 eV on average (5% of the binding), and three were lower by 0.2 to 0.9 eV. 126 reactions' tops moved by 0.15 eV (13% of their mean distance from the gas's level): 12 were lower by 0.2 to 1.3 eV, and 14 higher by 0.2 to 1.0. So the fastest rate at 250 °C moved over a hundredfold on 17 of 75 faces. Both searches share their potentials and their rules for sites, and can miss the same path.", "Outside the rates, energies are electronic ones, extrapolated to no smearing, with no zero-point, thermal or entropy terms and no spin–orbit coupling. They hold for this slab and coverage, and the slab's size wasn't varied for this case.", "These are calculated steps on ideal slabs, and no forecast of whether or where a film grows, even where the methods agree. A rule that we built on such steps called 22 of 50 published cases of selective deposition rightly (44%), where always saying “no selectivity” gets 25.", "The Si₃N₄ slab isn't in its lowest form. The values here count from the slab as it was prepared, unless they say otherwise."], "doubts": ["This is one patch of 1.2 nm² of one glass, whose sites differ from each other and from other patches'. Its top has tetrahedra that share an edge, which may be unusually reactive."], "on_the_full_layer": {"the_layer_alone": {"room_above_the_roomiest_site_Å": 2.2, "gap_eV": {"r²SCAN+rVV10": 3.53, "HSE06-D3(BJ)": 4.48}, "band_edges_from_the_vacuum_eV": {"r²SCAN+rVV10": {"highest_filled": -5.2, "lowest_empty": -1.67}, "HSE06-D3(BJ)": {"highest_filled": -5.82, "lowest_empty": -1.34}}, "dipole_e_Å": 0.06}, "binding": {"value": {"quantity": "adsorption energy of the whole precursor, which is negative where it binds", "eV": {"r²SCAN+rVV10": -0.46, "HSE06-D3(BJ)": -0.57, "optB88-vdW": -0.59, "rev-vdW-DF2": -0.4, "ωB97M-V": -0.55}, "agreement": "The slab's 5 methods with dispersion agree on the sign, and span 0.19 eV, or 41% of r²SCAN+rVV10's value."}, "held_by": "no bond or hydrogen bond, going by distances", "shortest_distances_Å": {"its Hf to an inhibitor's C": 3.42}, "height_of_its_Hf_above_the_undisturbed_layer's_highest_heavy_atom_Å": 1.3, "bader_charge_of_the_bound_molecule_e": -0.02}, "reactions": [{"sort": "exchange of its Cl with the face's N–H", "equation": "N–H* + HfCl₄ → N–HfCl₃* + HCl", "outcome": "DFT converged a saddle, which in the learned potential leads from the whole precursor to the products. On the way in between the inhibitors, the potential found no hump that lay above both its own top of the reaction and a level 1.1 eV under the gas.", "values": [{"quantity": "energy of the saddle, from the layer and the gas apart", "eV": {"r²SCAN+rVV10": 1.31, "HSE06-D3(BJ)": 1.15, "optB88-vdW": 1.18, "rev-vdW-DF2": 1.37, "ωB97M-V": 1.29}, "agreement": "The slab's 5 methods with dispersion agree on the sign, and span 0.22 eV, or 17% of r²SCAN+rVV10's value."}, {"quantity": "barrier, from the bound precursor to the saddle", "eV": {"r²SCAN+rVV10": 1.78, "HSE06-D3(BJ)": 1.72, "optB88-vdW": 1.77, "rev-vdW-DF2": 1.77, "ωB97M-V": 1.84}, "agreement": "The slab's 5 methods with dispersion span 0.12 eV, or 7% of r²SCAN+rVV10's value."}, {"quantity": "that top less the same reaction's on the clean face, each from its own reactants apart, in its own cell and at its own best site, which needn't be the same one", "eV": {"r²SCAN+rVV10": 2.6, "HSE06-D3(BJ)": 2.65, "optB88-vdW": 2.41, "rev-vdW-DF2": 2.44, "ωB97M-V": 2.62}, "agreement": "The slab's 5 methods with dispersion agree on the sign, and span 0.24 eV, or 9% of r²SCAN+rVV10's value."}, {"quantity": "reaction energy with all the products on the surface, from the layer and the gas apart", "eV": {"r²SCAN+rVV10": 1.31, "HSE06-D3(BJ)": 1.13, "optB88-vdW": 1.15, "rev-vdW-DF2": 1.36, "ωB97M-V": 1.2}, "agreement": "The slab's 5 methods with dispersion agree on the sign, and span 0.23 eV, or 18% of r²SCAN+rVV10's value."}, {"quantity": "reaction energy with its last product in the gas, from the layer and the gas apart", "eV": {"r²SCAN+rVV10": 1.54, "HSE06-D3(BJ)": 1.35, "optB88-vdW": 1.44, "rev-vdW-DF2": 1.58, "ωB97M-V": 1.4}, "agreement": "The slab's 5 methods with dispersion agree on the sign, and span 0.23 eV, or 15% of r²SCAN+rVV10's value."}], "states": [{"state": "the reaction's top", "energy_eV": 1.31, "lengths_Å": {"Hf142–N72": 2.06, "N72–H90": 1.49, "Hf142–Cl143": 3.9, "H90–Cl143": 1.43, "H90–N58": 3.51}, "height_of_its_Hf_above_the_undisturbed_layer's_highest_heavy_atom_Å": -3.3, "bonded_neighbours_Å": {"N58": "Si41 1.76, Si61 1.77, Si71 1.79", "N72": "Si69 1.78, Si59 1.80, Hf142 2.06", "H90": "Cl143 1.43", "Hf142": "N72 2.06, Cl145 2.36, Cl146 2.38, Cl144 2.40, S94 2.60, C95 2.84", "Cl143": "H90 1.43"}, "bader_charges_e": {"N58": -2.37, "N72": -2.09, "H90": 0.42, "Hf142": 2.44, "Cl143": -0.55}, "gap_eV": {"r²SCAN+rVV10": 2.99, "HSE06-D3(BJ)": 3.9}, "dipole_e_Å": -0.13}, {"state": "the products on the surface", "energy_eV": 1.31, "lengths_Å": {"Hf142–N72": 2.03, "N72–H90": 1.79, "Hf142–Cl143": 3.99, "H90–Cl143": 1.34, "H90–N58": 3.58}, "height_of_its_Hf_above_the_undisturbed_layer's_highest_heavy_atom_Å": -3.3, "bonded_neighbours_Å": {"N58": "Si41 1.76, Si61 1.77, Si71 1.79", "N72": "Si69 1.77, Si59 1.79, Hf142 2.03", "H90": "Cl143 1.34", "Hf142": "N72 2.03, Cl145 2.36, Cl146 2.38, Cl144 2.40, S94 2.61, C95 2.86", "Cl143": "H90 1.34"}, "bader_charges_e": {"N58": -2.37, "N72": -2.12, "H90": 0.37, "Hf142": 2.43, "Cl143": -0.44}, "gap_eV": {"r²SCAN+rVV10": 3.03, "HSE06-D3(BJ)": 3.95}, "dipole_e_Å": -0.08}, {"state": "the surface without what leaves", "energy_eV": 1.54, "lengths_Å": {"Hf142–N72": 2.0}, "height_of_its_Hf_above_the_undisturbed_layer's_highest_heavy_atom_Å": -3.3, "bonded_neighbours_Å": {"N58": "Si41 1.76, Si61 1.76, Si71 1.78", "N72": "Si69 1.75, Si59 1.77, Hf142 2.00", "Hf142": "N72 2.00, Cl145 2.38, Cl146 2.40, Cl144 2.41, S94 2.60"}, "bader_charges_e": {"N58": -2.38, "N72": -2.14, "Hf142": 2.43}, "gap_eV": {"r²SCAN+rVV10": 3.09, "HSE06-D3(BJ)": 3.94}, "dipole_e_Å": -0.11}], "positions_Å": {"the reaction's top": "Si41 10.50 0.26 10.92; N58 10.47 1.37 12.30; Si59 10.03 -2.31 12.47; Si61 9.42 2.79 12.34; Si69 12.28 -1.49 12.86; Si71 12.00 1.41 13.23; N72 11.03 -2.14 13.95; H90 10.18 -1.17 14.70; S94 12.71 -5.43 14.14; C95 13.00 -5.90 15.85; Hf142 11.59 -3.47 15.42; Cl143 9.22 -0.38 15.40; Cl144 13.78 -2.49 15.59; Cl145 11.03 -2.88 17.64; Cl146 9.57 -4.68 15.10"}}, {"sort": "an attack at the S that anchors the inhibitor, with a ligand going to the face's Si", "equation": "[C₆H₅S]* + HfCl₄ → Cl* + [C₆H₅S]HfCl₃", "outcome": "DFT converged a saddle, which in the learned potential leads from the whole precursor to the products. On the way in between the inhibitors, the potential found no hump that lay above both its own top of the reaction and a level 1.1 eV under the gas.", "values": [{"quantity": "energy of the saddle, from the layer and the gas apart", "eV": {"r²SCAN+rVV10": 1.63, "HSE06-D3(BJ)": 1.6, "optB88-vdW": 1.49, "rev-vdW-DF2": 1.67, "ωB97M-V": 1.62}, "agreement": "The slab's 5 methods with dispersion agree on the sign, and span 0.18 eV, or 11% of r²SCAN+rVV10's value."}, {"quantity": "barrier, from the bound precursor to the saddle", "eV": {"r²SCAN+rVV10": 2.09, "HSE06-D3(BJ)": 2.17, "optB88-vdW": 2.08, "rev-vdW-DF2": 2.07, "ωB97M-V": 2.17}, "agreement": "The slab's 5 methods with dispersion span 0.10 eV, or 5% of r²SCAN+rVV10's value."}, {"quantity": "reaction energy with all the products on the surface, from the layer and the gas apart", "eV": {"r²SCAN+rVV10": 0.15, "HSE06-D3(BJ)": 0.17, "optB88-vdW": 0.06, "rev-vdW-DF2": 0.28, "ωB97M-V": 0.19}, "agreement": "The slab's 5 methods with dispersion agree on the sign, and span 0.22 eV, or 147% of r²SCAN+rVV10's value."}, {"quantity": "reaction energy with its last product in the gas, from the layer and the gas apart", "eV": {"r²SCAN+rVV10": 0.56, "HSE06-D3(BJ)": 0.7, "optB88-vdW": 0.73, "rev-vdW-DF2": 0.57, "ωB97M-V": 0.68}, "agreement": "The slab's 5 methods with dispersion agree on the sign, and span 0.17 eV, or 30% of r²SCAN+rVV10's value."}], "states": [{"state": "the reaction's top", "energy_eV": 1.63, "lengths_Å": {"Hf142–S106": 2.58, "Cl143–Si64": 2.56, "Hf142–Cl143": 2.57, "S106–Si64": 2.92}, "height_of_its_Hf_above_the_undisturbed_layer's_highest_heavy_atom_Å": -2.2, "bonded_neighbours_Å": {"Si64": "N65 1.67, N43 1.70, N55 1.70, Cl143 2.56", "S106": "C107 1.80, Hf142 2.58", "Hf142": "Cl146 2.35, Cl144 2.36, Cl145 2.37, Cl143 2.57, C107 2.45, C108 2.86, S106 2.58", "Cl143": "Si64 2.56, Hf142 2.57"}, "bader_charges_e": {"Si64": 2.97, "S106": -0.45, "Hf142": 2.39, "Cl143": -0.69}, "gap_eV": {"r²SCAN+rVV10": 2.37, "HSE06-D3(BJ)": 3.08}, "dipole_e_Å": -0.23}, {"state": "the products on the surface", "energy_eV": 0.15, "lengths_Å": {"Hf142–S106": 2.4, "Cl143–Si64": 2.1, "Hf142–Cl143": 3.44, "S106–Si64": 5.48}, "height_of_its_Hf_above_the_undisturbed_layer's_highest_heavy_atom_Å": -1.5, "bonded_neighbours_Å": {"Si64": "N65 1.67, N43 1.68, N55 1.70, Cl143 2.10", "S106": "C107 1.79, Hf142 2.40", "Hf142": "Cl144 2.32, Cl146 2.33, Cl145 2.34, S106 2.40, C107 2.62", "Cl143": "Si64 2.10"}, "bader_charges_e": {"Si64": 3.18, "S106": -0.44, "Hf142": 2.33, "Cl143": -0.81}, "gap_eV": {"r²SCAN+rVV10": 2.74, "HSE06-D3(BJ)": 3.5}, "dipole_e_Å": 0.02}, {"state": "the surface without what leaves", "energy_eV": 0.56, "lengths_Å": {"Cl143–Si64": 2.08}, "bonded_neighbours_Å": {"Si64": "N65 1.68, N43 1.69, N55 1.71, Cl143 2.08", "Cl143": "Si64 2.08"}, "bader_charges_e": {"Si64": 3.19, "Cl143": -0.8}, "gap_eV": {"r²SCAN+rVV10": 3.58, "HSE06-D3(BJ)": 4.53}, "dipole_e_Å": -0.02}]}], "rates": {"celsius": [150, 250, 350], "gas_pressure_Pa": 10, "log10_collisions_with_a_site_per_second": [4.2, 4.1, 4.1], "the_whole_molecule": {"vibrations": "estimated", "entropy_of_adsorption_J_per_mol_K_at_250_C_and_1_bar": -164, "desorption": {"log10_rate_constant_per_second": {"r²SCAN+rVV10": [12.3, "at once", "at once"], "rev-vdW-DF2": ["at once", "at once", "at once"], "optB88-vdW": [10.8, 11.9, 12.6], "HSE06-D3(BJ)": [11.0, 12.1, 12.8], "ωB97M-V": [11.2, 12.3, 12.9]}}, "log10_share_of_sites_taken_if_it_did_not_react": {"r²SCAN+rVV10": [-8.1, -9.0, -9.5], "rev-vdW-DF2": [-8.9, -9.6, -10.1], "optB88-vdW": [-6.6, -7.8, -8.6], "HSE06-D3(BJ)": [-6.8, -8.0, -8.7], "ωB97M-V": [-7.1, -8.2, -8.9], "spread": [2.3, 1.8, 1.5]}}, "reactions": [{"equation": "N–H* + HfCl₄ → N–HfCl₃* + HCl", "vibrations": "from the clean face and estimated", "over_its_transition_state_from_the_bound_molecule": {"log10_prefactor_per_second_at_250_C": 10.8, "arrhenius_activation_energy_eV_at_250_C": {"r²SCAN+rVV10": 1.65, "rev-vdW-DF2": 1.65, "optB88-vdW": 1.65, "HSE06-D3(BJ)": 1.6, "ωB97M-V": 1.72}, "log10_rate_constant_per_second": {"r²SCAN+rVV10": [-8.9, -5.2, -2.6], "rev-vdW-DF2": [-8.9, -5.1, -2.6], "optB88-vdW": [-8.8, -5.1, -2.5], "HSE06-D3(BJ)": [-8.3, -4.6, -2.2], "ωB97M-V": [-9.7, -5.8, -3.1], "spread": [1.4, 1.2, 0.9]}}, "log10_reverse_rate_constant_per_second": {"r²SCAN+rVV10": [12.4, 12.4, 12.4], "rev-vdW-DF2": [12.3, 12.3, 12.3], "optB88-vdW": [12.1, 12.1, 12.2], "HSE06-D3(BJ)": [12.2, 12.3, 12.3], "ωB97M-V": [11.4, 11.6, 11.7], "spread": [1.0, 0.8, 0.7]}, "desorption_of_its_by_product": {"log10_rate_constant_per_second": {"r²SCAN+rVV10": ["at once", "at once", "at once"], "rev-vdW-DF2": ["at once", "at once", "at once"], "optB88-vdW": [12.9, "at once", "at once"], "HSE06-D3(BJ)": ["at once", "at once", "at once"], "ωB97M-V": ["at once", "at once", "at once"]}}, "log10_chance_that_a_colliding_molecule_reacts_before_it_leaves": {"r²SCAN+rVV10": [-21.2, -18.3, -16.2], "rev-vdW-DF2": [-21.9, -18.8, -16.7], "optB88-vdW": [-19.7, -17.0, -15.2], "HSE06-D3(BJ)": [-19.3, -16.7, -14.9], "ωB97M-V": [-21.0, -18.1, -16.1], "spread": [2.6, 2.1, 1.8]}, "log10_rate_per_site_per_second_if_it_were_the_only_reaction": {"r²SCAN+rVV10": [-17.1, -14.2, -12.2], "rev-vdW-DF2": [-17.8, -14.7, -12.7], "optB88-vdW": [-15.6, -12.9, -11.1], "HSE06-D3(BJ)": [-15.1, -12.6, -10.9], "ωB97M-V": [-16.8, -14.0, -12.0], "spread": [2.7, 2.1, 1.8]}}, {"equation": "[C₆H₅S]* + HfCl₄ → Cl* + [C₆H₅S]HfCl₃, where the inhibitor's group is in square brackets", "vibrations": "estimated", "over_its_transition_state_from_the_bound_molecule": {"log10_prefactor_per_second_at_250_C": 10.8, "log10_rate_constant_per_second": {"r²SCAN+rVV10": [-13.3, -8.7, -5.6], "rev-vdW-DF2": [-13.1, -8.5, -5.4], "optB88-vdW": [-13.2, -8.6, -5.5], "HSE06-D3(BJ)": [-14.3, -9.5, -6.2], "ωB97M-V": [-14.2, -9.4, -6.2], "spread": [1.2, 1.0, 0.8]}}, "log10_rate_per_site_per_second_if_it_were_the_only_reaction": {"r²SCAN+rVV10": [-21.4, -17.7, -15.1], "rev-vdW-DF2": [-22.0, -18.1, -15.5], "optB88-vdW": [-19.8, -16.4, -14.0], "HSE06-D3(BJ)": [-21.1, -17.5, -14.9], "ωB97M-V": [-21.3, -17.6, -15.0], "spread": [2.2, 1.7, 1.5]}}]}}, "on_the_layer_with_one_molecule_missing": {"the_layer_alone": {"room_above_the_roomiest_site_Å": 3.8, "gap_eV": {"r²SCAN+rVV10": 3.48, "HSE06-D3(BJ)": 4.44}, "band_edges_from_the_vacuum_eV": {"r²SCAN+rVV10": {"highest_filled": -5.17, "lowest_empty": -1.69}, "HSE06-D3(BJ)": {"highest_filled": -5.8, "lowest_empty": -1.36}}, "dipole_e_Å": 0.08}, "binding": {"value": {"quantity": "adsorption energy of the whole precursor, which is negative where it binds", "eV": {"r²SCAN+rVV10": -1.36, "HSE06-D3(BJ)": -1.55, "optB88-vdW": -1.38, "rev-vdW-DF2": -1.14, "ωB97M-V": -1.5}, "agreement": "The slab's 5 methods with dispersion agree on the sign, and span 0.41 eV, or 30% of r²SCAN+rVV10's value."}, "held_by": "bonding of its Hf to the face's N and hydrogen bonding of its Cl to the face's H", "shortest_distances_Å": {"its Cl to the face's H": 2.26, "its Hf to the face's N": 2.45}, "height_of_its_Hf_above_the_undisturbed_layer's_highest_heavy_atom_Å": -1.2, "bader_charge_of_the_bound_molecule_e": -0.14}, "reactions": [{"sort": "exchange of its Cl with the face's N–H", "equation": "N–H* + HfCl₄ → N–HfCl₃* + HCl", "outcome": "DFT converged a saddle, which in the learned potential leads from the whole precursor to the products. On the way in between the inhibitors, the potential found no hump that lay above both its own top of the reaction and a level 1.1 eV under the gas.", "values": [{"quantity": "energy of the saddle, from the layer and the gas apart", "eV": {"r²SCAN+rVV10": 0.12, "HSE06-D3(BJ)": -0.09, "optB88-vdW": 0.11, "rev-vdW-DF2": 0.31, "ωB97M-V": 0.01}, "agreement": "The slab's 5 methods with dispersion disagree on the sign, and span 0.40 eV, or 333% of r²SCAN+rVV10's value."}, {"quantity": "barrier, from the bound precursor to the saddle", "eV": {"r²SCAN+rVV10": 1.47, "HSE06-D3(BJ)": 1.46, "optB88-vdW": 1.49, "rev-vdW-DF2": 1.45, "ωB97M-V": 1.51}, "agreement": "The slab's 5 methods with dispersion span 0.06 eV, or 4% of r²SCAN+rVV10's value."}, {"quantity": "that top less the same reaction's on the clean face, each from its own reactants apart, in its own cell and at its own best site, which needn't be the same one", "eV": {"r²SCAN+rVV10": 1.41, "HSE06-D3(BJ)": 1.41, "optB88-vdW": 1.33, "rev-vdW-DF2": 1.38, "ωB97M-V": 1.34}, "agreement": "The slab's 5 methods with dispersion agree on the sign, and span 0.08 eV, or 6% of r²SCAN+rVV10's value."}, {"quantity": "reaction energy with all the products on the surface, from the layer and the gas apart", "eV": {"r²SCAN+rVV10": -0.38, "HSE06-D3(BJ)": -0.63, "optB88-vdW": -0.42, "rev-vdW-DF2": -0.22, "ωB97M-V": -0.52}, "agreement": "The slab's 5 methods with dispersion agree on the sign, and span 0.41 eV, or 108% of r²SCAN+rVV10's value."}, {"quantity": "reaction energy with its last product in the gas, from the layer and the gas apart", "eV": {"r²SCAN+rVV10": 0.08, "HSE06-D3(BJ)": -0.19, "optB88-vdW": 0.06, "rev-vdW-DF2": 0.19, "ωB97M-V": -0.07}, "agreement": "The slab's 5 methods with dispersion disagree on the sign, and span 0.38 eV, about a value near zero."}], "states": [{"state": "the reaction's top", "energy_eV": 0.12, "lengths_Å": {"Hf133–N94": 2.24, "N94–H96": 1.07, "Hf133–Cl134": 3.39, "H96–Cl134": 1.95, "H96–N53": 4.51}, "height_of_its_Hf_above_the_undisturbed_layer's_highest_heavy_atom_Å": -1.5, "bonded_neighbours_Å": {"N53": "Si63 1.74, Si47 1.74, Si61 1.81", "N94": "H95 1.03, H96 1.07, Si71 1.74, Hf133 2.24", "H96": "N94 1.07", "Hf133": "N94 2.24, N72 2.58, N70 2.74, Cl135 2.30, Cl137 2.32, Cl136 2.42", "Cl134": "none"}, "bader_charges_e": {"N53": -2.37, "N94": -1.7, "H96": 0.49, "Hf133": 2.47, "Cl134": -0.75}, "gap_eV": {"r²SCAN+rVV10": 3.01, "HSE06-D3(BJ)": 3.84}, "dipole_e_Å": -1.03}, {"state": "the products on the surface", "energy_eV": -0.38, "lengths_Å": {"Hf133–N94": 2.04, "N94–H96": 3.01, "Hf133–Cl134": 4.27, "H96–Cl134": 1.31, "H96–N53": 6.39}, "height_of_its_Hf_above_the_undisturbed_layer's_highest_heavy_atom_Å": -1.7, "bonded_neighbours_Å": {"N53": "Si63 1.74, Si47 1.74, Si61 1.81", "N94": "H95 1.01, Si71 1.68, Hf133 2.04", "H96": "Cl134 1.31", "Hf133": "N94 2.04, N72 2.47, N70 2.56, Cl137 2.35, Cl135 2.39, Cl136 2.44", "Cl134": "H96 1.31"}, "bader_charges_e": {"N53": -2.37, "N94": -1.79, "H96": 0.35, "Hf133": 2.48, "Cl134": -0.39}, "gap_eV": {"r²SCAN+rVV10": 3.55, "HSE06-D3(BJ)": 4.26}, "dipole_e_Å": -0.66}, {"state": "the surface without what leaves", "energy_eV": 0.08, "lengths_Å": {"Hf133–N94": 2.05}, "height_of_its_Hf_above_the_undisturbed_layer's_highest_heavy_atom_Å": -1.7, "bonded_neighbours_Å": {"N53": "Si63 1.74, Si47 1.74, Si61 1.81", "N94": "H95 1.02, Si71 1.68, Hf133 2.05", "Hf133": "N94 2.05, N72 2.50, N70 2.58, Cl137 2.35, Cl135 2.35, Cl136 2.45"}, "bader_charges_e": {"N53": -2.37, "N94": -1.79, "Hf133": 2.48}, "gap_eV": {"r²SCAN+rVV10": 3.62, "HSE06-D3(BJ)": 4.31}, "dipole_e_Å": -0.6}], "positions_Å": {"the reaction's top": "Si47 10.04 5.78 11.45; N53 10.55 4.14 11.78; Si61 9.42 2.82 12.28; Si63 12.17 4.26 12.40; N70 13.06 -0.04 13.34; Si71 11.95 1.37 13.16; N72 11.03 -2.02 13.88; N94 11.29 1.29 14.77; H95 10.27 1.41 14.74; H96 11.48 1.94 15.61; Hf133 11.98 -0.57 15.80; Cl134 10.74 2.14 17.40; Cl135 13.47 0.28 17.34; Cl136 13.54 -2.39 15.44; Cl137 10.37 -1.67 17.04"}}, {"sort": "an attack at the S that anchors the inhibitor, with a ligand going to the face's Si", "equation": "[C₆H₅S]* + HfCl₄ → Cl* + [C₆H₅S]HfCl₃", "outcome": "DFT converged a saddle. On the way in between the inhibitors, the potential found no hump that lay above both its own top of the reaction and a level 1.1 eV under the gas.", "doubts": ["Some of these results are doubtful; see the notes after them."], "values": [{"quantity": "energy of the saddle, from the layer and the gas apart", "eV": {"r²SCAN+rVV10": 0.52, "HSE06-D3(BJ)": 0.39, "optB88-vdW": 0.4, "rev-vdW-DF2": 0.63, "ωB97M-V": 0.37}, "agreement": "The slab's 5 methods with dispersion agree on the sign, and span 0.26 eV, or 50% of r²SCAN+rVV10's value."}, {"quantity": "barrier, from the bound precursor to the saddle", "eV": {"r²SCAN+rVV10": 1.88, "HSE06-D3(BJ)": 1.94, "optB88-vdW": 1.78, "rev-vdW-DF2": 1.77, "ωB97M-V": 1.87}, "agreement": "The slab's 5 methods with dispersion span 0.17 eV, or 9% of r²SCAN+rVV10's value."}, {"quantity": "reaction energy with all the products on the surface, from the layer and the gas apart", "eV": {"r²SCAN+rVV10": -0.84, "HSE06-D3(BJ)": -0.97, "optB88-vdW": -0.91, "rev-vdW-DF2": -0.68, "ωB97M-V": -0.98}, "agreement": "The slab's 5 methods with dispersion agree on the sign, and span 0.30 eV, or 36% of r²SCAN+rVV10's value."}, {"quantity": "reaction energy with its last product in the gas, from the layer and the gas apart", "eV": {"r²SCAN+rVV10": 0.44, "HSE06-D3(BJ)": 0.63, "optB88-vdW": 0.6, "rev-vdW-DF2": 0.47, "ωB97M-V": 0.56}, "agreement": "The slab's 5 methods with dispersion agree on the sign, and span 0.19 eV, or 43% of r²SCAN+rVV10's value."}], "states": [{"state": "the reaction's top", "energy_eV": 0.52, "lengths_Å": {"Hf133–S97": 2.57, "Cl134–Si63": 2.76, "Hf133–Cl134": 2.61, "S97–Si63": 2.88}, "height_of_its_Hf_above_the_undisturbed_layer's_highest_heavy_atom_Å": -0.9, "bonded_neighbours_Å": {"Si63": "N66 1.72, N53 1.73, N45 1.74", "S97": "C98 1.77, Hf133 2.57", "Hf133": "Cl137 2.35, Cl136 2.36, Cl135 2.41, Cl134 2.61, N94 2.50, S97 2.57", "Cl134": "Hf133 2.61"}, "bader_charges_e": {"Si63": 2.94, "S97": -0.47, "Hf133": 2.44, "Cl134": -0.69}, "gap_eV": {"r²SCAN+rVV10": 2.31, "HSE06-D3(BJ)": 3.0}, "dipole_e_Å": -0.71}, {"state": "the products on the surface", "energy_eV": -0.84, "lengths_Å": {"Hf133–S97": 2.4, "Cl134–Si63": 2.08, "Hf133–Cl134": 4.81, "S97–Si63": 4.22}, "height_of_its_Hf_above_the_undisturbed_layer's_highest_heavy_atom_Å": -0.2, "bonded_neighbours_Å": {"Si63": "N53 1.74, N66 1.74, N45 1.76, Cl134 2.08", "S97": "C98 1.78, Hf133 2.40", "Hf133": "Cl137 2.34, Cl135 2.35, Cl136 2.38, N94 2.39, S97 2.40", "Cl134": "Si63 2.08"}, "bader_charges_e": {"Si63": 3.15, "S97": -0.49, "Hf133": 2.38, "Cl134": -0.8}, "gap_eV": {"r²SCAN+rVV10": 3.21, "HSE06-D3(BJ)": 3.96}, "dipole_e_Å": -0.61}, {"state": "the surface without what leaves", "energy_eV": 0.44, "lengths_Å": {"Cl134–Si63": 2.1}, "bonded_neighbours_Å": {"Si63": "N53 1.73, N66 1.73, N45 1.75, Cl134 2.10", "Cl134": "Si63 2.10"}, "bader_charges_e": {"Si63": 3.15, "Cl134": -0.81}, "gap_eV": {"r²SCAN+rVV10": 3.55, "HSE06-D3(BJ)": 4.5}, "dipole_e_Å": 0.05}], "notes_on_the_results": {"doubts": ["Its saddle wasn't followed down to the reactants and the products.", "The surface without what leaves was built afresh from the undisturbed layer, which gave a lower form than the search's own. No path to that form was searched."]}}], "rates": {"celsius": [150, 250, 350], "gas_pressure_Pa": 10, "log10_collisions_with_a_site_per_second": [4.2, 4.1, 4.1], "the_whole_molecule": {"vibrations": "estimated", "entropy_of_adsorption_J_per_mol_K_at_250_C_and_1_bar": -205, "desorption": {"log10_prefactor_per_second_at_250_C": 18.6, "arrhenius_activation_energy_eV_at_250_C": {"r²SCAN+rVV10": 1.34, "rev-vdW-DF2": 1.12, "optB88-vdW": 1.36, "HSE06-D3(BJ)": 1.53, "ωB97M-V": 1.48}, "log10_rate_constant_per_second": {"r²SCAN+rVV10": [2.6, 5.7, 7.8], "rev-vdW-DF2": [5.2, 7.8, 9.5], "optB88-vdW": [2.3, 5.5, 7.6], "HSE06-D3(BJ)": [0.3, 3.8, 6.2], "ωB97M-V": [1.0, 4.4, 6.6], "spread": [4.9, 4.0, 3.3]}}, "log10_share_of_sites_taken_if_it_did_not_react": {"r²SCAN+rVV10": [0.0, -1.6, -3.7], "rev-vdW-DF2": [-1.1, -3.7, -5.4], "optB88-vdW": [0.0, -1.4, -3.5], "HSE06-D3(BJ)": [0.0, -0.2, -2.1], "ωB97M-V": [0.0, -0.4, -2.6], "spread": [1.1, 3.5, 3.3]}}, "reactions": [{"equation": "N–H* + HfCl₄ → N–HfCl₃* + HCl", "vibrations": "calculated and from the clean face and estimated", "over_its_transition_state_from_the_bound_molecule": {"log10_prefactor_per_second_at_250_C": 13.1, "arrhenius_activation_energy_eV_at_250_C": {"r²SCAN+rVV10": 1.52, "rev-vdW-DF2": 1.49, "optB88-vdW": 1.53, "HSE06-D3(BJ)": 1.51, "ωB97M-V": 1.56}, "log10_rate_constant_per_second": {"r²SCAN+rVV10": [-5.0, -1.5, 0.8], "rev-vdW-DF2": [-4.7, -1.3, 1.0], "optB88-vdW": [-5.1, -1.7, 0.7], "HSE06-D3(BJ)": [-4.8, -1.4, 0.9], "ωB97M-V": [-5.4, -1.9, 0.5], "spread": [0.7, 0.6, 0.5]}}, "log10_reverse_rate_constant_per_second": {"r²SCAN+rVV10": [5.9, 7.2, 8.0], "rev-vdW-DF2": [5.6, 6.9, 7.8], "optB88-vdW": [5.5, 6.9, 7.8], "HSE06-D3(BJ)": [5.5, 6.8, 7.7], "ωB97M-V": [5.4, 6.8, 7.7], "spread": [0.5, 0.4, 0.3]}, "desorption_of_its_by_product": {"log10_prefactor_per_second_at_250_C": 15.8, "arrhenius_activation_energy_eV_at_250_C": {"r²SCAN+rVV10": 0.4, "rev-vdW-DF2": 0.35, "optB88-vdW": 0.43, "HSE06-D3(BJ)": 0.38, "ωB97M-V": 0.4}, "log10_rate_constant_per_second": {"r²SCAN+rVV10": [11.0, 11.9, 12.5], "rev-vdW-DF2": [11.6, 12.4, 12.9], "optB88-vdW": [10.7, 11.7, 12.3], "HSE06-D3(BJ)": [11.3, 12.1, 12.7], "ωB97M-V": [11.0, 11.9, 12.5], "spread": [0.9, 0.7, 0.6]}}, "log10_chance_that_a_colliding_molecule_reacts_before_it_leaves": {"r²SCAN+rVV10": [-7.6, -7.2, -6.9], "rev-vdW-DF2": [-9.9, -9.1, -8.5], "optB88-vdW": [-7.5, -7.1, -6.9], "HSE06-D3(BJ)": [-5.1, -5.2, -5.2], "ωB97M-V": [-6.4, -6.2, -6.1], "spread": [4.8, 3.9, 3.3]}, "log10_rate_per_site_per_second_if_it_were_the_only_reaction": {"r²SCAN+rVV10": [-5.0, -3.1, -2.9], "rev-vdW-DF2": [-5.8, -5.0, -4.4], "optB88-vdW": [-5.2, -3.0, -2.8], "HSE06-D3(BJ)": [-4.8, -1.6, -1.2], "ωB97M-V": [-5.4, -2.3, -2.0], "spread": [1.0, 3.4, 3.2]}}, {"equation": "[C₆H₅S]* + HfCl₄ → Cl* + [C₆H₅S]HfCl₃, where the inhibitor's group is in square brackets", "vibrations": "estimated", "over_its_transition_state_from_the_bound_molecule": {"log10_prefactor_per_second_at_250_C": 13.1, "log10_rate_constant_per_second": {"r²SCAN+rVV10": [-9.8, -5.4, -2.5], "rev-vdW-DF2": [-8.5, -4.4, -1.5], "optB88-vdW": [-8.7, -4.5, -1.7], "HSE06-D3(BJ)": [-10.5, -6.0, -2.9], "ωB97M-V": [-9.6, -5.3, -2.3], "spread": [2.0, 1.6, 1.4]}}, "log10_rate_per_site_per_second_if_it_were_the_only_reaction": {"r²SCAN+rVV10": [-9.8, -7.0, -6.2], "rev-vdW-DF2": [-9.6, -8.0, -7.0], "optB88-vdW": [-8.7, -5.9, -5.2], "HSE06-D3(BJ)": [-10.5, -6.2, -5.1], "ωB97M-V": [-9.6, -5.7, -4.9], "spread": [1.8, 2.3, 2.1]}}]}}, "run_times": ["annealing of the layer with the learned potential PET-MAD and D3(BJ), 2 runs (132 to 141 atoms): 276 to 495 s each on 16 vCPUs (AMD EPYC, Intel Xeon).", "search for the precursor's poses on the layer with the learned potential PET-MAD and D3(BJ), 2 runs (137 to 146 atoms): 554 to 626 s each on 16 vCPUs (AMD EPYC).", "search for the precursor's reaction in the layer with the learned potential PET-MAD and D3(BJ), 4 runs (137 to 146 atoms): 2,652 to 3,577 s each on 16 vCPUs (AMD EPYC, Intel Xeon).", "r²SCAN+rVV10 relaxation of a molecule in the DFT code, with the learned potential PET-MAD choosing the steps, 4 runs (2 to 16 atoms): 12 to 123 s each on 8 vCPUs (AMD EPYC, Intel Xeon).", "r²SCAN+rVV10 single point of a molecule in the DFT code, with a search for lower electronic states, 4 runs (2 to 16 atoms): 12 to 75 s each on 8 vCPUs (AMD EPYC).", "r²SCAN+rVV10 relaxation, with the learned potential PET-MAD choosing the steps, 20 runs (121 to 146 atoms): 27 to 154 s each on 16 vCPUs (AMD EPYC, Intel Xeon).", "anneals by molecular dynamics, and relaxations with a learned potential, and not DFT, 6 runs (137 to 146 atoms): 68 to 220 s each on one shared H100.", "r²SCAN+rVV10 single point, with a search for lower electronic states, 19 runs (121 to 146 atoms): 63 to 276 s each on 16 vCPUs (AMD EPYC, Intel Xeon).", "r²SCAN+rVV10 search for a saddle in the DFT code, with the learned potential PET-MAD choosing the steps, 6 runs (137 to 146 atoms): 59 to 223 s each on 16 vCPUs (AMD EPYC, Intel Xeon).", "rev-vdW-DF2 single point, with a search for lower electronic states, 3 runs (121 to 141 atoms): 37 to 78 s each on 16 vCPUs (AMD EPYC, Intel Xeon).", "optB88-vdW single point, with a search for lower electronic states, 3 runs (121 to 141 atoms): 29 to 71 s each on 16 vCPUs (AMD EPYC, Intel Xeon).", "HSE06-D3(BJ) single point, with a search for lower electronic states, 2 runs (132 to 141 atoms): 15 to 18 s each on one H100.", "ωB97M-V single point, with a search for lower electronic states, 2 runs (132 to 141 atoms): 29 to 30 s each on one H100.", "rev-vdW-DF2 single point of a molecule in the DFT code, with a search for lower electronic states, 4 runs (2 to 16 atoms): 10 to 68 s each on 8 vCPUs (AMD EPYC).", "optB88-vdW single point of a molecule in the DFT code, with a search for lower electronic states, 4 runs (2 to 16 atoms): 10 to 67 s each on 8 vCPUs (AMD EPYC).", "HSE06-D3(BJ) single point of a molecule in the DFT code, with a search for lower electronic states, 2 runs (2 to 5 atoms): 10 to 21 s each on 8 vCPUs (AMD EPYC).", "ωB97M-V single point of a molecule in the DFT code, with a search for lower electronic states, 2 runs (2 to 5 atoms): 26 to 46 s each on 8 vCPUs (AMD EPYC).", "HSE06-D3(BJ) single point of a molecule in the DFT code, with a search for lower electronic states, 2 runs (16 atoms): 15 to 17 s each on one H100.", "ωB97M-V single point of a molecule in the DFT code, with a search for lower electronic states, 2 runs (16 atoms): 18 to 19 s each on one H100.", "rev-vdW-DF2 single points on 7 structures in the DFT code, with a search for lower electronic states (146 atoms): 771 s on 16 vCPUs (Intel Xeon).", "optB88-vdW single points on 7 structures in the DFT code, with a search for lower electronic states (146 atoms): 259 s on 16 vCPUs (AMD EPYC).", "HSE06-D3(BJ) single points on 7 structures in the DFT code, with a search for lower electronic states (146 atoms): 115 s on one H100.", "ωB97M-V single points on 7 structures in the DFT code, with a search for lower electronic states (146 atoms): 190 s on one H100.", "r²SCAN+rVV10 held relaxation, with the learned potential PET-MAD choosing the steps (137 atoms): 69 s on 16 vCPUs (AMD EPYC).", "rev-vdW-DF2 single points on 9 structures in the DFT code, with a search for lower electronic states (137 atoms): 817 s on 16 vCPUs (Intel Xeon).", "optB88-vdW single points on 9 structures in the DFT code, with a search for lower electronic states (137 atoms): 817 s on 16 vCPUs (Intel Xeon).", "HSE06-D3(BJ) single points on 9 structures in the DFT code, with a search for lower electronic states (137 atoms): 144 s on one H100.", "ωB97M-V single points on 9 structures in the DFT code, with a search for lower electronic states (137 atoms): 301 s on one H100.", "r²SCAN+rVV10 force constants by finite differences in the DFT code, 2 runs (132 to 137 atoms): 1,329 to 1,448 s each on 16 vCPUs (Intel Xeon).", "r²SCAN+rVV10 force constants by finite differences in the DFT code (5 atoms): 136 s on 8 vCPUs (Intel Xeon).", "HSE06-D3(BJ) single point, with a search for lower electronic states (121 atoms): 188 s on 16 vCPUs (Intel Xeon).", "ωB97M-V single point, with a search for lower electronic states (121 atoms): 815 s on 16 vCPUs (Intel Xeon)."]}